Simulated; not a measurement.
{"formula": "SrPdCuSb2", "space_group": "P4/nmm", "property": "optical response and colour of a metal", "method": {"name": "r²SCAN", "program": "dft", "known_error": "In our tests on 21 metals, its reflectance near 633 nm missed the measured one by 4 percentage points in the median, but by 19 to 28 in copper, TiN and AuAl₂, and in an earlier test by 38 in VN."}, "notes": ["The spectrum is that of independent particles, without local fields or spin–orbit coupling. The free electrons' damping isn't calculated, but taken as 0.1 eV. The transitions between bands are smeared by 0.1 eV, and their lifetimes, which would smooth peaks and dips, are left out.", "A reflectance is a flat surface's at normal incidence, and the colour is that of its mirror reflection in daylight. They and ε are means over polarisations. The film is free-standing and has that mean ε, and the sunlight is AM1.5G. The sphere is far smaller than the wavelength, and a value for a range is a mean over photon energy. The dip is the lowest clear local minimum from 390 to 750 nm, and its place is only rough.", "r²SCAN puts the filled d bands of Cu too high, so any transitions from them begin too low, in a true metal by some tenths of an eV.", "The lowest plasmon is taken as the first energy at which ε₁ rises through zero with an ε₂ under 2, or under 5 if that zero is sharp. The strongest peak of energy loss can lie far higher. Over 8 eV ε₁ often grazes zero, so the plasmon can be many eV wide, and another zero could have counted. Its energy hasn't been tested against measurement."], "structure": {"origin_choice": 2, "cell": {"a": 4.572, "c": 11.008}, "sites": [["Sr", "2c", 0.25, 0.25, 0.2397], ["Pd", "2c", 0.25, 0.25, 0.6318], ["Cu", "2a", 0.75, 0.25, 0], ["Sb", "2b", 0.75, 0.25, 0.5], ["Sb", "2c", 0.25, 0.25, 0.8743]], "relaxed_in": "r²SCAN", "starting_structure": "a calculated one, made by putting other elements into a structure from the Materials Project or the Crystallography Open Database and relaxing it with the learned potential PET-OMat"}, "values": {"unscreened_plasma_energy_of_free_electrons_eV": 3.99, "least_unscreened_plasma_energy_over_polarisations_eV": 2.84, "polarisation_of_plasmon_and_onset": "across c", "lowest_plasmon_eV": 13.38, "interband_onset_eV": null, "reflectance_percent": {"450 nm": 38, "550 nm": 25, "633 nm": 32, "650 nm": 36}, "permittivity_at_633_nm": {"ε1": -0.01, "ε2": 5.1}, "dip_in_reflectance": {"wavelength_nm": 550, "reflectance_percent": 25}, "interband_ε2": {"0.5 eV": 68, "0.75 eV": 31, "1 eV": 22, "1.25 eV": 15, "1.5 eV": 8.6, "2 eV": 4.8, "3 eV": 12, "5 eV": 8.0}, "plasmonic_quality_−ε1/ε2_at_633_nm": 0.0, "colour_CIELAB": {"L*": 60, "a*": 7, "b*": -13, "C*": 15}, "sunlight_absorbed_by_an_opaque_piece_percent": 47, "daylight_through_a_10_nm_film_percent": 58, "width_of_hyperbolic_range_eV": 0.0, "absorption_of_a_small_sphere_in_water_um2_per_um3": {"400 to 700 nm": 18, "700 to 1350 nm": 11}, "mean_interband_ε2_from_800_to_2500_nm": 25}, "ground_state": {"method": "r²SCAN", "program": "dft", "energy_above_hull_meV_per_atom": 10, "magnetic_order": "none"}, "notes_on_the_results": {"notes": ["The free electrons' plasma energy is 3.99 eV (4.5 across c and 2.8 along c). The plasmon is given for light polarised across c, where the crystal conducts best. That polarisation's ε₁ first rises through zero at 2.03 eV, but with an ε₂ of 5.8 that is too damped to count as a plasmon. The lowest zero that is sharp, or has little loss, is the plasmon at 13.38 eV.", "Up to 8 eV, the mean ε₂ of the transitions between bands has a local peak of 13 at 3.2 eV. For light polarised across c, the ε₂ of the transitions between bands is already over 1 at 0.3 eV, the lowest energy that is looked at, so no onset is given. A clear window, in which it stays under 1 just above the plasmon, is looked for only where the plasmon lies under 5 eV.", "At 633 nm, by axis, ε is −1.1 + 5.8i across c and 2.1 + 3.7i along c. Depending on the polarisation, it reflects 38% across c and 19% along c, a contrast of 19 points.", "Between 0.5 and 5 eV, a small sphere of it in water absorbs with its most prominent peak at 1.85 eV, where its cross-section for each volume is 30 μm² per μm³ and ε is −3.0 + 6.1i for the polarisation that absorbs most. By 5 eV that cross-section has risen further, to 63. The sphere's plasmon needs ε₁ near −3.5 and a small ε₂.", "From 1.80 eV to 2.03 eV, ε₁ is negative for one polarisation and positive for another, and that is the widest of several such stretches. But to count as hyperbolic it has to be larger in size than ε₂ in both, and no such range is 0.05 eV wide. Within that stretch it comes nearest at 1.91 eV, where ε is −1.9 + 5.9i across c and 1.4 + 4.1i along c."]}, "run_times": {"this_property": ["r²SCAN single point with independent-particle optics (10 atoms, 256 k-points, 128-point k-mesh for the optics, 163 bands, k·p interpolation between the k-points): 1.8 min on 4 vCPUs (AMD EPYC)."]}}